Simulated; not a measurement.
{"property": "core-level binding energies and their shifts (XPS)", "molecule": "Ta(OMe)5", "molecule_name": "pentamethoxotantalum", "structure_from": "One conformer of a single free molecule, which r²SCAN+rVV10 in our DFT code relaxed from the learned potential OrbMol's. Some such vapours are largely dimers, and some of these compounds may never have been made.", "series": ["Core levels of compounds of Ta, as free molecules, changing the ligands"], "definition": "A binding energy is the energy that takes one electron out of that atom's core shell, with the other electrons relaxed and the nuclei held, as in the main line of an X-ray photoelectron spectrum (XPS). It counts from the vacuum level. A shift is this line less the other, so that a positive one is a higher binding energy. Its initial-state part is the change in the depth of the shell's Kohn–Sham level without a hole, and its final-state part is the rest, which is negative where the hole is better screened. Satellites, multiplets and vibrations are left out.", "method": "Plane-wave PAW DFT in VASP 6.6.1, in r²SCAN, HSE06, RPBE and PBEsol, all on that one structure, with a cutoff of 450 eV, real-space projectors, Gaussian smearing of 0.05 eV and a cube 18 Å wide, with the Coulomb kernel cut off. The PAW files are Ta_pv, C, O and H. Each energy is the difference of two self-consistent total energies, with and without the hole (ΔSCF). The hole is spherical and has no spin, and the rest of the core is frozen. The runs have no spin. The electron leaves the molecule. With a hole the bands' fillings are held, with few or no empty bands, so VASP's warnings of too few bands and of their order are expected. The energy is minimised until a step gains under 3 meV, or for at most 40 steps (twice, if those still gain over 30), in PBEsol from the ground state's orbitals, and then in each other functional from the last one's. That aims at the state which grows out of the ground state, though where the hole pulls an empty level down, electrons can drift into it. Charges are Bader's, from critic2, and count the hole's own. They're only a rough guide to a shift, since a hole makes its atom's basin swell, and the border between two atoms of one element moves easily.", "scale": "The calculation gives only differences, so each functional is made to match one measured line of each element, which no shift depends on: Ta 4f7/2 at 21.6 eV from the Fermi level in tantalum (as given by the X-Ray Data Booklet), with HSE06 made to match r²SCAN on TaCl5 gas instead; C 1s at 290.84 eV in CH4 gas (as given by Wang and Chong, 2025); O 1s at 539.9 eV in H2O gas (as given by Ozaki et al., 2016). ", "known_errors": "Our lab check was on free molecules. r²SCAN missed 90 measured shifts between two gases or two atoms of one by 0.14 eV on average, or 7% of their mean size (HSE06 by 0.16 eV, RPBE by 0.21 eV and PBEsol by 0.17 eV), and by 0.8 at most, and had the right sign in 86 of the 86 of 0.2 eV or more. That met our own marks. It didn't cover all of this molecule's elements. A transition metal's own line in a compound is less sure: r²SCAN missed 6 measured shifts of Ti, Cr, Fe and Co between gases by 0.45 eV on average, or 18% (HSE06 by 0.30 eV). The scale of Ta is set in a metallic crystal, and carries over to other materials less well. On such scales r²SCAN's binding energies of gases were off from measurements by -0.1 to +0.1 eV for Sn, -1.2 to -0.3 eV for Ti, -1.1 to -0.3 eV for Cr, +0.3 to +0.4 eV for Fe and +0.2 to +0.9 eV for Co (at most 0.3%), and no other element was tested. A distance between such a line and another element's has that error too, and shifts between like compounds should be surer. On the molecules by which we chose the PAW files, r²SCAN's shifts differed on average from those of all-electron PySCF, whose whole core relaxes, by 0.19 eV for Ta (6%; 3 molecules; 0.07 eV in the final-state part alone), 0.05 eV for C (1%; 10 molecules; 0.03 eV in the final-state part alone) and 0.03 eV for O (2%; 8 molecules; 0.05 eV in the final-state part alone). A line also depends on its structure: bonds 0.02 Å shorter moved one molecule's Hf 4f by 0.22 eV.", "lines": [{"line": "Ta 4f7/2", "atom": "Ta1", "which_is": "Ta bonded to 5 O", "atoms_like_it_with_itself": 1, "bond_lengths_ang": {"O": [1.89, 1.91, 1.92, 1.92, 1.92]}, "binding_energy_eV": {"r²SCAN": 31.39, "HSE06": 31.46, "RPBE": 30.92, "PBEsol": 30.85}, "shifts": [{"from": "free TaCl5's Ta bonded to 5 Cl", "eV": {"r²SCAN": -2.45, "HSE06": -2.38, "RPBE": -2.38, "PBEsol": -2.4}, "initial-state_part_in_r²SCAN_eV": -2.73, "final-state_part_in_r²SCAN_eV": 0.28}], "in_r²SCAN": {"bader_charge_without_and_with_the_hole_e": [2.86, 2.72]}}, {"line": "C 1s", "atom": "C2", "which_is": "C bonded to 3 H and O", "atoms_like_it_with_itself": 5, "bond_lengths_ang": {"H": [1.09, 1.09, 1.09], "O": [1.41]}, "binding_energy_eV": {"r²SCAN": 291.82, "HSE06": 291.86, "RPBE": 291.69, "PBEsol": 291.76}, "shifts": [{"from": "free CH4's C bonded to 4 H", "eV": {"r²SCAN": 0.98, "HSE06": 1.02, "RPBE": 0.85, "PBEsol": 0.92}, "initial-state_part_in_r²SCAN_eV": 1.63, "final-state_part_in_r²SCAN_eV": -0.65}], "in_r²SCAN": {"bader_charge_without_and_with_the_hole_e": [0.57, -0.54], "range_of_the_like_atoms'_initial-state_shifts_from_this_one_eV": [-0.01, 0.12]}}, {"line": "O 1s", "atom": "O3", "which_is": "O bonded to C and Ta", "atoms_like_it_with_itself": 5, "bond_lengths_ang": {"C": [1.41], "Ta": [1.92]}, "binding_energy_eV": {"r²SCAN": 536.99, "HSE06": 537.0, "RPBE": 536.87, "PBEsol": 537.1}, "shifts": [{"from": "free H2O's O bonded to 2 H", "eV": {"r²SCAN": -2.91, "HSE06": -2.9, "RPBE": -3.03, "PBEsol": -2.8}, "initial-state_part_in_r²SCAN_eV": -0.42, "final-state_part_in_r²SCAN_eV": -2.49}], "in_r²SCAN": {"bader_charge_without_and_with_the_hole_e": [-1.18, -0.68], "range_of_the_like_atoms'_initial-state_shifts_from_this_one_eV": [-0.13, 0.23]}}], "agreement_of_the_functionals": {"shifts_whose_sign_they_agree_on": 3, "shifts_whose_sign_they_disagree_on": 0, "their_mean_span": "0.16 eV, or 7% of the shifts' mean size"}, "structure": {"about": "In Å. The atoms with lines are numbered.", "atoms": ["Ta1 0.00 0.00 0.00", "C2 0.67 1.34 -2.68", "O3 0.98 0.55 -1.56", "C 2.76 -1.50 0.04", "O 1.59 -0.91 0.53", "H 3.57 -1.38 0.77", "H 3.06 -1.01 -0.90", "H 2.61 -2.56 -0.15", "C -0.63 -2.97 0.41", "O -0.98 -1.65 0.06", "H -1.41 -3.39 1.04", "H 0.32 -3.00 0.95", "H -0.54 -3.59 -0.49", "H 0.68 0.73 -3.58", "H -0.31 1.81 -2.57", "H 1.43 2.12 -2.79", "C -2.70 0.37 -1.55", "O -1.60 0.74 -0.77", "H -3.55 1.02 -1.32", "H -2.97 -0.67 -1.34", "H -2.48 0.47 -2.62", "C -0.96 2.14 1.98", "O -0.08 1.15 1.50", "H -0.41 3.07 2.14", "H -1.78 2.31 1.27", "H -1.38 1.82 2.94"]}, "run_times": ["the ground state of a molecule in VASP, in PBEsol and then RPBE and then r²SCAN and then HSE06 (26 atoms): 316 s on 16 vCPUs (AMD EPYC).", "a core hole of a molecule in VASP, in PBEsol and then RPBE and then r²SCAN and then HSE06, 3 runs (26 atoms): 322 to 387 s each on 16 vCPUs (AMD EPYC)."]}